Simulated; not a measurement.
{"formula": "BaB4O7", "space_group": "Pnma", "property": "spin–orbit splittings at the band edges", "method": {"name": "r²SCAN with spin–orbit coupling", "program": "dft", "known_error": "In our tests on 11 semiconductors with no atom heavier than tellurium, r²SCAN's split-off energies were typically 5% under the measured ones (in Carrier and Wei, arXiv:cond-mat/0403409), while its gaps are usually too narrow, and its spin splittings have had only one test against measurement (Sakano et al., arXiv:1205.3005)."}, "notes": ["The bands, and so the gap, were made self-consistent with spin–orbit coupling, with no atom moved.", "The crystal has an inversion, which with time reversal keeps every level twofold, so no band's spins are split.", "Coordinates of k are in the reciprocal axes of the conventional cell.", "The remaining notes are on the crystal's structure and ground state.", "The measured crystal that matches it was made under high pressure, and may be only metastable at normal pressure.", "The gap in r²SCAN is typically 20 to 30% too narrow, by our tests."], "values": {"r²SCAN_gap_without_the_coupling_eV": 7.2, "r²SCAN_gap_with_the_coupling_eV": 7.21, "valence_top_at": "near k = (0.08, 0, 0.46)", "conduction_bottom_at": "near k = (0, 0, 0.04)", "valence_spin_splitting_meV": 0, "valence_spin_splitting_coefficient_α_eV_Å": 0, "conduction_spin_splitting_meV": 0, "conduction_spin_splitting_coefficient_α_eV_Å": 0}, "structure": {"cell": {"a": 9.014, "b": 10.997, "c": 4.306}, "sites": [["Ba", "4c", 0.1473, 0.25, 0.2297], ["B", "8d", 0.0894, 0.6264, 0.2062], ["B", "8d", 0.1578, 0.0005, 0.7216], ["O", "4c", 0.3665, 0.25, 0.7861], ["O", "8d", 0.0634, 0.1045, 0.7041], ["O", "8d", 0.1089, 0.6059, 0.8748], ["O", "8d", 0.1957, 0.538, 0.3777]], "relaxed_in": "r²SCAN", "starting_structure": "a measured one from the Crystallography Open Database"}, "ground_state": {"method": "r²SCAN", "program": "dft", "energy_above_hull_meV_per_atom": 0, "magnetic_order": "none"}, "notes_on_the_results": {"notes": ["Without the coupling, neither edge is a threefold level that lies clear of the other bands, so no split-off energy is given."]}, "run_times": {"this_property": ["r²SCAN+SOC single point with band energies (48 atoms, 24 k-points, with a search for the band edges over many further k-points): 38 s on 16 vCPUs (AMD EPYC)."]}}